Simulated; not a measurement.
{"formula": "TaCo3Ga2", "space_group": "P-3m1", "property": "electric field gradients and quadrupole couplings", "method": {"name": "r²SCAN", "program": "dft", "known_error": "In our tests on 74 crystals, none a known magnet or with a U, 83 quadrupole couplings lay typically 10% from the measured ones, but small ones can be far off, and in four salts with nearly degenerate d orbitals Fe's Mössbauer splittings were mostly 1.6 to 3 times too large."}, "notes": ["The gradients are for atoms at rest. Vzz is the tensor's principal value of largest size. A coupling is the size of eQVzz/h, for the isotope's tabulated quadrupole moment Q (Stone, IAEA, INDC(NDS)-0833, 2021). A site's number counts its element's sites in the structure's order.", "Spin–orbit coupling is left out, which can move the gradients at and beside Ta. In our tests it moved some heavy elements' by next to nothing, and Bi's in Bi₂Se₃ by over half.", "The gradients are those of the magnetic state, whose order, uneven filling of the orbitals or slight distortion can give a site a gradient or an asymmetry that the structure's symmetry forbids. Where it makes a site's atoms differ, the largest is given. An NQR line leaves out the hyperfine field of that order, which would split it.", "The remaining notes are on the crystal's structure and ground state.", "r²SCAN puts the magnetic metals Cr, Fe and Co too low in energy beside many of their compounds, so one that has been made can seem unstable, most of all where that element is among its competing phases.", "r²SCAN can give a metal moments that are too large, or that the real one lacks, and can choose the wrong order."], "caution": "Some of these results are doubtful; see the notes after them.", "structure": {"cell": {"a": 4.126, "c": 5.093}, "sites": [["Ta", "1a", 0, 0, 0], ["Co", "1b", 0, 0, 0.5], ["Co", "2d", "1/3", "2/3", 0.1654], ["Ga", "2d", "1/3", "2/3", 0.6655]], "relaxed_in": "r²SCAN", "starting_structure": "a calculated one from the Alexandria database"}, "values": {"sites": {"Ta": {"Vzz_1e21_V_per_m2": 0.94, "asymmetry": 0.0, "isotope": "181Ta", "quadrupole_coupling_size_MHz": 72.0, "highest_NQR_line_MHz": 15.4}, "Co1": {"Vzz_1e21_V_per_m2": 2.76, "asymmetry": 0.0, "isotope": "59Co", "quadrupole_coupling_size_MHz": 28.0, "highest_NQR_line_MHz": 6.01}, "Co2": {"Vzz_1e21_V_per_m2": -0.37, "asymmetry": 0.0, "isotope": "59Co", "quadrupole_coupling_size_MHz": 3.77, "highest_NQR_line_MHz": 0.808}, "Ga": {"Vzz_1e21_V_per_m2": 0.54, "asymmetry": 0.0, "Vzz_axis": "along c (towards a neighbouring Co)", "isotope": "69Ga", "quadrupole_coupling_size_MHz": 2.24, "highest_NQR_line_MHz": 1.12}}}, "ground_state": {"method": "r²SCAN", "program": "dft", "energy_above_hull_meV_per_atom": 34, "magnetic_order": "ferromagnetic"}, "notes_on_the_results": {"notes": ["By Löwdin's projections, Ga's p orbital along the axis of Vzz holds 0.87 electrons, and the two across it 0.88 each on average. These counts move charge from anions to cations, so they compare only between sites with like neighbours, and to about 0.03 electron. In our tests an imbalance of under 0.2 electron followed the gradient poorly.", "At Ta, Co1 and Co2, a coarser mesh of k-points may change the gradient by up to a quarter, or by 0.04 × 10²¹ V/m² where it is small."]}, "run_times": {"this_property": ["r²SCAN single point with electric field gradients, 2 runs (6 atoms, spin-polarised): 40 s (3,159 k-points) and 68 s (6,174 k-points) on 16 vCPUs (AMD EPYC).", "r²SCAN single point (6 atoms, 1,152 k-points, spin-polarised): 61 s on 4 vCPUs (AMD EPYC).", "Together these used 33 vCPU-minutes."]}}